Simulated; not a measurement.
{"formula": "Ca3InP3", "space_group": "Pnma", "property": "point defect", "of": {"defect": "interstitial P"}, "method": {"name": "HSE06 supercell at one k-point, with the atoms held where r²SCAN left them after a search in PBEsol, and corrected for its size", "program": "VASP 6.6.1, with our DFT code for the band gap and the permittivities, and pydefect 0.10.1 for the correction"}, "notes": ["Charges from +3 to −3 were calculated, in a supercell of 84 atoms whose images lie 12.1 Å apart. There, at one mean-value k-point, away from Γ, VASP relaxed 23 defect structures with PBEsol, and then, with r²SCAN, the best at each charge that the defect held. A relaxation stops, often at its first step in the second functional, once it is predicted to gain under 4 meV more in the first or 8 meV in the second, and that gain is counted. One that runs out of steps may have up to 50 meV left. The size correction (after Kumagai and Oba) uses a static permittivity of 16 to 22 by axis.", "The search stops at a charge of +3, though the defect has more electrons to lose. So a level may be missing where the Fermi level is low.", "Each charge's spin was chosen at a k-point that splits degenerate levels, and in PBEsol unless another came close there, so a higher one may be the true one. Only its likeliest places were calculated, so a lower one may have been missed. Only the nearest neighbours are listed, so longer bonds may be left out.", "The remaining notes are on the crystal's structure and ground state.", "The gap in r²SCAN is typically 20 to 30% too narrow, by our tests."], "structure": {"cell": {"a": 12.064, "b": 4.145, "c": 13.512}, "sites": [["Ca", "4c", 0.0665, 0.25, 0.1016], ["Ca", "4c", 0.2698, 0.25, 0.2896], ["Ca", "4c", 0.3471, 0.25, 0.0053], ["In", "4c", 0.0508, 0.25, 0.7], ["P", "4c", 0.0511, 0.25, 0.367], ["P", "4c", 0.1028, 0.25, 0.8865], ["P", "4c", 0.2526, 0.25, 0.6287]], "relaxed_in": "r²SCAN", "starting_structure": "a calculated one from the Materials Project"}, "values": {"host_band_gap_eV": 1.68, "stable_charges": [3, 1, 0, -1], "further_charges_may_be_stable": true, "transition_levels": [{"charges": "+3/+1", "above_valence_band_eV": 0.3, "below_conduction_band_eV": 1.37}, {"charges": "+1/0", "above_valence_band_eV": 0.65, "below_conduction_band_eV": 1.03}, {"charges": "0/-1", "above_valence_band_eV": 1.28, "below_conduction_band_eV": 0.4}]}, "ground_state": {"method": "r²SCAN", "program": "our DFT code", "energy_above_hull_meV_per_atom": 0, "magnetic_order": "none"}, "notes_on_the_results": {"notes": ["VASP then ran HSE06 on seven of the defect's structures and on the perfect cell, with the atoms held. Those are the states that were stable in r²SCAN or might become so, and the hybrid hasn't tested any other charge. The valence-band top is the perfect cell's highest level, moved by r²SCAN's step from its k-point to the true top, and the gap of 1.7 eV is HSE06's by our DFT code.", "As the Fermi level rises through the gap, the defect's charge goes from +3 to +1, then 0, then −1. (+3/+1) lies 0.30 eV above the valence-band top and 1.37 eV below the conduction-band bottom. It takes more than one electron at once, but there the charge +2 lies 0.03 eV higher, so near that a negative U isn't shown. (+1/0) lies 0.65 eV above the valence-band top and 1.03 eV below the conduction-band bottom. (0/−1) lies 1.28 eV above the valence-band top and 0.40 eV below the conduction-band bottom.", "Counting from the valence-band top, the study from r²SCAN's energies, in the same gap, has (+3/+2) at 0.24 eV; (+2/+1) at 0.26 eV; (+1/0) at 0.64 eV; (0/−1) at 1.35 eV.", "At a charge of −1, it has 1 P at 2.12 Å and 2 In at 2.48 Å, and one P atom has moved 1.1 Å away from it. At a charge of 0, with one unpaired electron and 36% of the atoms' spin on one P, it has 1 P at 2.18 Å. At a charge of +1, it has 3 P at 2.35 to 2.50 Å and 1 Ca at 2.79 Å. At a charge of +3, it has 3 P at 2.21 to 2.26 Å."], "on_the_method": {"known_error": "This sort of defect wasn't checked systematically, but donors' levels deeper than 0.1 eV were 0.3 eV from measured ones on average, and anion vacancies' 0.5 eV."}}, "run_times": {"this_property": ["Our DFT code, r²SCAN single point (28 atoms, 20 k-points): 23 s on 4 vCPUs (Intel Xeon 6975P-C).", "Our DFT code, HSE06 single point with band energies (28 atoms, 12 k-points, bands at 1 k-point): 2.0 min on 32 vCPUs (Intel Xeon).", "Our DFT code, r²SCAN single point with band energies (28 atoms, 32 k-points, bands at 4 k-points): 13 s on 16 vCPUs (Intel Xeon).", "Our DFT code, r²SCAN DFPT Γ-point phonons, permittivity and Born charges with their ground state (28 atoms, 40 k-points, 176-point k-mesh for the density and further k-points of its own for the field's response): 7.5 min on 16 vCPUs (AMD EPYC).", "pydefect, finite-size charge corrections, 36 runs: 2 to 6 s each on 4 vCPUs (AMD EPYC), summing to 91 s.", "Its runs, timed or not, include those on the perfect crystal, and the semilocal search for the defect's structures."]}}